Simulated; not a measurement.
{"formula": "CsSrNbSe4", "space_group": "P2_1/m", "property": "band gap", "method": {"name": "HSE06, without phonons or spin–orbit coupling, but for the values that name the coupling", "program": "dft", "known_error": "In our tests on 150 semiconductors to which it gave 1 to 4 eV, HSE06 missed the measured gap by 0.3 eV on average, and was up to about 1 eV too narrow in ionic ones."}, "notes": ["HSE06's band edges were sought on its k-mesh, at points where the ground state's bands lie at or near their edges, and where its own levels pointed to a narrower gap. So a place that symmetry doesn't fix is usually taken from those bands, and is only rough.", "Coordinates of k are in the reciprocal axes of the conventional cell."], "structure": {"cell": {"a": 7.09, "b": 7.216, "c": 9.826, "beta": 108.8}, "sites": [["Cs", "2e", 0.2236, 0.25, 0.4326], ["Sr", "2e", 0.2712, 0.25, 0.9549], ["Nb", "2e", 0.7038, 0.25, 0.8196], ["Se", "2e", 0.9026, 0.25, 0.0672], ["Se", "2e", 0.9061, 0.25, 0.6656], ["Se", "4f", 0.4815, 0.5104, 0.7757]], "relaxed_in": "r²SCAN+rVV10", "starting_structure": "a calculated one from the Alexandria database"}, "values": {"band_gap_eV": 2.46, "gap_type": "indirect", "valence_top_at": "near k = (0.35, 0, 0.24)", "conduction_bottom_at": "Γ", "least_direct_gap_eV": 2.53, "least_direct_gap_at": "near k = (0.16, 0, 0.02)", "band_gap_with_spin_orbit_eV": 2.44}, "ground_state": {"method": "r²SCAN+rVV10", "program": "dft", "energy_above_hull_meV_per_atom": 20, "band_gap_eV": 1.95, "magnetic_order": "none"}, "notes_on_the_results": {"notes": ["The gap with spin–orbit coupling is HSE06's, less the 0.02 eV that the coupling takes from the gap in r²SCAN on this structure."]}, "run_times": {"this_property": ["HSE06 single point with band energies (14 atoms, 24 k-points, bands at 6 k-points): 43 s on 16 vCPUs (Intel Xeon).", "r²SCAN single point (14 atoms, 24 k-points): 20 s on 4 vCPUs (Intel Xeon).", "r²SCAN single point (14 atoms, 90 k-points): 11 s on 16 vCPUs (AMD EPYC).", "r²SCAN single point with band energies, 3 runs (14 atoms, 24 k-points): from 8 s (bands at 40 k-points) to 32 s (bands at 76 k-points) on 16 vCPUs (Intel Xeon), summing to 55 s.", "r²SCAN+SOC single point with band energies (14 atoms, 24 k-points, with a search for the band edges over many further k-points): 49 s on 16 vCPUs (Intel Xeon).", "Together these used 43 vCPU-minutes.", "Of these, the runs added for a study of the band edges with spin–orbit coupling (methods run: r²SCAN, r²SCAN+SOC) used 32 vCPU-minutes.", "A calculation may also rest on runs that weren't added for it."]}}